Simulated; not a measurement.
{"formula": "Te2O3F3", "space_group": "R-3", "property": "orbital make-up of the electronic states", "method": {"name": "r²SCAN+rVV10, with Löwdin's projections of the states", "program": "our DFT code", "known_error": "In our tests on 61 crystals, our DFT code and VASP agreed within 0.05 eV on a centre and 1 point on a share nine times in ten, but another choice of orbitals often changes a share by 10 to 60% of itself, and typically moves a centre by 0.1 eV, or by 0.3 for an early metal's d and 0.7 for a metal's p."}, "notes": ["Our DFT code projects the states on free atoms' orbitals, made orthogonal by Löwdin's method, and our own script averages over energy, so counts and shares are approximate.", "A shell's centre is the mean energy of the middle 80% of its filled states, over all its element's atoms, and its marks are the means around their 10% and 90% points. Its count includes its share of the bonds, so a formally empty shell has one too.", "What a shell has below the lowest energy that is counted, as in the 2s bands of N, O and F, is left out, so its count can be short.", "Energies are from the valence-band top, and states are counted down to −12 eV, or −17 for Te 5s. A shell may have gaps between its marks, so its centre is a mean and needn't be a level. Weight in a distant band can pull a mark far out, and the centre too.", "The shares of the highest filled and the lowest empty state are means over any states that are degenerate with them. Those within 0.3 eV can differ, since a flatter band nearby can outweigh that state.", "The rest of the states lies in shells that aren't named, such as most elements' outer s, or in no orbital, as between the atoms.", "These states are calculated without spin–orbit coupling, which would split Te 5p.", "The remaining notes are on the crystal's structure and ground state.", "The gap in r²SCAN+rVV10 is typically 20 to 30% too narrow, by our tests."], "caution": "The crystal's structure or ground state is in some doubt; see the notes after the results.", "values": {"filled_shells": {"Te 5s": {"electrons_per_atom": 1.3, "centre_eV": -7.89, "lower_mark_eV": -11.5, "upper_mark_eV": -0.3}, "Te 5p": {"electrons_per_atom": 1.6, "centre_eV": -4.44, "lower_mark_eV": -7.1, "upper_mark_eV": -0.5}, "O 2p": {"electrons_per_atom": 5.0, "centre_eV": -2.55, "lower_mark_eV": -7.0, "upper_mark_eV": -0.5}, "F 2p": {"electrons_per_atom": 5.6, "centre_eV": -3.35, "lower_mark_eV": -6.0, "upper_mark_eV": -1.5}}, "shares_within_0.3_eV_of_the_valence_band_top_percent": {"O 2p": 43, "F 2p": 22, "Te 5p": 16, "Te 5s": 16, "the rest": 3}, "shares_within_0.3_eV_of_the_conduction_band_bottom_percent": {"Te 5p": 27, "Te 5s": 25, "O 2p": 22, "F 2p": 14, "the rest": 11}, "shares_of_the_highest_filled_state_percent": {"O 2p": 36, "Te 5p": 23, "F 2p": 22, "Te 5s": 16, "the rest": 4}, "shares_of_the_lowest_empty_state_percent": {"Te 5p": 28, "Te 5s": 24, "O 2p": 20, "F 2p": 14, "the rest": 13}}, "structure": {"cell": {"a": 10.44, "c": 15.174}, "sites": [["Te", "6c", 0, 0, 0.1663], ["Te", "18f", 0.0379, 0.5019, 0.2455], ["O", "18f", 0.0347, 0.1698, 0.1], ["O", "18f", 0.0535, 0.2554, 0.4633], ["F", "18f", 0.0192, 0.1474, 0.7564], ["F", "18f", 0.0455, 0.3233, 0.9339]], "relaxed_in": "r²SCAN+rVV10", "starting_structure": "a calculated one from the Alexandria database"}, "ground_state": {"method": "r²SCAN+rVV10", "program": "our DFT code", "energy_above_hull_meV_per_atom": 75, "magnetic_order": "none"}, "notes_on_the_results": {"notes": ["The remaining notes are on the crystal's structure and ground state.", "The crystal's relaxation moved far from the starting structure."]}, "run_times": {"this_property": ["Our DFT code, r²SCAN+rVV10 single point with density of states (32 atoms, 4×4×4 k-mesh, 7×7×7 k-mesh for the density of states): 47 s on 16 vCPUs (AMD EPYC)."]}}